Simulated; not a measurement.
{"formula": "CaAgMgF6", "space_group": "P4_2nm", "property": "dielectric response", "method": {"name": "r²SCAN finite displacements for the vibrations and the Born charges, by forces and Berry phases, and HSE06 perturbation theory for the electronic permittivity, at 0 K, in its magnetic order and averaged over that order's domains", "program": "dft", "known_error": "In our tests of this method on magnetic insulators in which HSE06 gave a value, most of them with a U, the electronic permittivity was typically 5% from the measured one (12 crystals, whose mean errors reached 10%), and the static one typically 7% (15, many measured at room temperature, whose mean errors reached 21%), but no tested crystal had a moment on a 4d or 5d metal."}, "notes": ["Perturbation theory here doesn't take r²SCAN with spin, so the electronic permittivity is HSE06's, on the same structure.", "The indices and the reflectance, at normal incidence, hold well below the gap and above the vibrations, and the polarisability is by Clausius and Mossotti's relation. A single permittivity is a mean over directions, and the single index and the reflectance follow from the mean electronic permittivity. The principal indices are listed lowest first, and the birefringence is their spread.", "Tensors have x along a and y in the plane of a and b, and a Born tensor is that of the atom at its site's listed position, with a row for each direction of the field. An element's sites are numbered in the structure's order.", "The listed frequencies are harmonic, at Γ and transverse, with each degenerate set given once, and a negative one is imaginary. Stability away from Γ wasn't calculated.", "The remaining notes are on the crystal's structure and ground state.", "r²SCAN can choose the wrong magnetic order, or give one to a crystal that really has none."], "caution": "Some of these results are doubtful; see the notes after them.", "structure": {"cell": {"a": 4.888, "c": 10.283}, "sites": [["Ag", "2a", 0, 0, 0], ["Ca", "2a", 0, 0, 0.3279], ["Mg", "2a", 0, 0, 0.6662], ["F", "4c", 0.185, 0.185, 0.8129], ["F", "4c", 0.1958, 0.1958, 0.5108], ["F", "4c", 0.2173, 0.2173, 0.1653]], "relaxed_in": "r²SCAN", "starting_structure": "a calculated one from the Alexandria database"}, "values": {"static_permittivity": null, "electronic_permittivity": 2.34, "ionic_permittivity": null, "refractive_index": 1.53, "principal_refractive_indices": [1.512, 1.537, 1.537], "birefringence": 0.025, "reflectance_below_the_gap": 0.044, "electronic_polarisability_Å3_per_formula_unit": 9.04, "static_permittivity_tensor": null, "electronic_permittivity_tensor": [[2.36, 0, 0], [0, 2.36, 0], [0, 0, 2.29]], "born_charges_e": [{"site": "Ag", "mean": 2.21, "tensor": [[2.23, -0.37, 0], [-0.37, 2.23, 0], [0, 0, 2.16]]}, {"site": "Ca", "mean": 2.42, "tensor": [[2.39, -0.14, 0], [-0.14, 2.39, 0], [0, 0, 2.48]]}, {"site": "Mg", "mean": 2.24, "tensor": [[2.25, -0.05, 0], [-0.05, 2.25, 0], [0, 0, 2.21]]}, {"site": "F1", "mean": -1.15, "tensor": [[-1.09, -0.35, 0.09], [-0.35, -1.09, 0.09], [0.07, 0.07, -1.26]]}, {"site": "F2", "mean": -1.15, "tensor": [[-1.27, -0.65, 0.03], [-0.65, -1.27, 0.03], [-0.02, -0.02, -0.9]]}, {"site": "F3", "mean": -1.13, "tensor": [[-1.07, -0.36, -0.1], [-0.36, -1.07, -0.1], [-0.05, -0.05, -1.26]]}], "infrared_active_frequencies_cm-1": [-90, 64, 98, 145, 161, 170, 182, 211, 265, 274, 281, 303, 310, 322, 333, 356, 357, 388, 420, 442, 452, 488], "permittivity_that_each_adds": null, "other_optical_frequencies_cm-1": [38, 82, 123, 137, 174, 189, 218, 223, 231, 335, 343, 403, 430, 465, 517], "highest_polar_longitudinal_frequency_cm-1": 556}, "ground_state": {"method": "r²SCAN", "program": "dft", "energy_above_hull_meV_per_atom": 86, "magnetic_order": "antiferromagnetic"}, "notes_on_the_results": {"notes": ["The static permittivity is too unsure to count as a result. A vibration at Γ is imaginary, at 90i cm⁻¹, so in r²SCAN the crystal would distort, unless zero-point motion or heat holds it. The ions' response holds only at a minimum. Moving the atoms along the vibration at 90i cm⁻¹ would lower the space group to Cm or Pc, or further, depending on how its components are combined. From the electrons and the real vibrations alone, the static permittivity would be 7.63 in the plane of a and b and 5.44 along c, with a mean of 6.90. That leaves out a polar vibration that came out imaginary or at zero, so a real crystal's value may be far higher for a field along that vibration's dipole.", "The lowest optical vibration's kinetic energy is 88% F, and the highest one's 64% F and 28% Mg.", "By site, the lowest vibration's kinetic energy is 60% F1 and 27% F3.", "Where the gap without exact exchange is narrow or closed, as it is here, HSE06's electronic permittivity can be far off.", "For comparison, the crystal was relaxed again and calculated wholly in PBEsol, with a U of 5 eV on Ag. Its volume there is the same. Its gap on the k-mesh is then 1.50 eV. That gives a mean electronic permittivity of 2.74 and no firm static one, with the lowest vibration at 84i cm⁻¹. That relaxation, and any run in PBEsol with phonons or Berry phases, count in this record's times, but not in its values.", "The remaining notes are on the crystal's structure and ground state.", "Without a U, the gap in r²SCAN of a compound with moments on an open d shell can be several times too narrow."]}, "run_times": {"this_property": ["r²SCAN finite-difference Γ-point phonons with their ground state (36 atoms, 84 k-points, spin-polarised): 77 min on 16 vCPUs (Intel Xeon).", "r²SCAN single point with Berry-phase polarisation, 55 runs (36 atoms, 128 k-points, spin-polarised): 56 s to 4.2 min each on 16 vCPUs, summing to 2.4 h.", "HSE06 single point (36 atoms, 24 k-points, spin-polarised): 1.9 min on 16 vCPUs (Intel Xeon).", "HSE06 DFPT permittivity and Born charges with their ground state (36 atoms, 24 k-points, further k-points of its own for the field's response, spin-polarised): 34 min on 32 vCPUs (Intel Xeon).", "PBEsol+U single point, 3 runs (36 atoms, spin-polarised): from 16 s (24 k-points) to 95 s (84 k-points) on 16 vCPUs (Intel Xeon), summing to 2.2 min.", "PBEsol+U search for the lowest filling of the orbitals (36 atoms, 6 k-points, spin-polarised, light settings): 2.1 min on 4 vCPUs (Intel Xeon).", "PBEsol+U relaxation (36 atoms, 24 k-points, spin-polarised, 5 steps): 35 s on 16 vCPUs (Intel Xeon).", "PBEsol+U single point with band energies, 2 runs (36 atoms, 84 k-points, spin-polarised): 1.8 min (bands at 35 k-points) and 2.4 min (bands at 76 k-points) on 16 vCPUs (Intel Xeon).", "PBEsol+U DFPT Γ-point phonons, permittivity and Born charges with their ground state (36 atoms, 32 k-points, further k-points of its own for the field's response, spin-polarised): 8.1 min on 16 vCPUs (Intel Xeon).", "Together these used 81 vCPU-hours."]}}